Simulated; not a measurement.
{"formula": "Mn4O7F", "space_group": "P1", "property": "band gap", "method": {"name": "HSE06, without phonons or spin–orbit coupling", "program": "dft", "known_error": "In our tests on 44 magnetic insulators of 3d metals, HSE06 missed the measured gap, mostly an edge of absorption, by 0.7 eV on average, and was usually too wide."}, "notes": ["The least direct gap is taken within one spin.", "HSE06's band edges were sought on its k-mesh, at points where the ground state's bands lie at or near their edges, and where its own levels pointed to a narrower gap. So a place that symmetry doesn't fix is usually taken from those bands, and is only rough.", "HSE06 can hold up moments and open a false gap in a compound that is really a metal, as many with one d electron or a mixed valence are.", "Coordinates of k are in the reciprocal axes of the conventional cell.", "The remaining notes are on the crystal's structure and ground state.", "r²SCAN+U can choose the wrong magnetic order, or give one to a crystal that really has none."], "caution": "The crystal's structure or ground state is in some doubt; see the notes after the results.", "values": {"band_gap_eV": 0.87, "gap_type": "indirect", "valence_top_at": "near k = (0.37, −0.28, 0.12)", "conduction_bottom_at": "zone-boundary point k = (0, 0.5, 0)", "least_direct_gap_eV": 1.26, "least_direct_gap_at": "Γ", "sizes_of_the_largest_moments_within_atomic_spheres_μB": {"Mn": 3.26}}, "structure": {"cell": {"a": 4.399, "b": 4.859, "c": 5.397, "alpha": 89.51, "beta": 88.32, "gamma": 89.4}, "sites": [["Mn", "1a", 0, 0, 0], ["Mn", "1a", 0.0041, 0.4826, 0.6939], ["Mn", "1a", 0.5083, 0.9791, 0.4996], ["Mn", "1a", 0.5191, 0.4758, 0.2227], ["O", "1a", 0.2459, 0.157, 0.746], ["O", "1a", 0.2771, 0.1563, 0.2453], ["O", "1a", 0.2832, 0.6539, 0.47], ["O", "1a", 0.7306, 0.3021, 0.463], ["O", "1a", 0.7495, 0.8093, 0.2463], ["O", "1a", 0.7799, 0.8198, 0.7471], ["O", "1a", 0.7801, 0.3178, 0.9726], ["F", "1a", 0.2562, 0.6684, 0.985]], "relaxed_in": "r²SCAN+U (U = 1.7 eV on Mn)", "starting_structure": "a calculated one from the Materials Project"}, "ground_state": {"method": "r²SCAN+U", "program": "dft", "energy_above_hull_meV_per_atom": 54, "band_gap_eV": 0.0, "magnetic_order": "ferromagnetic"}, "notes_on_the_results": {"notes": ["Both edges belong to the majority spin.", "The structure was relaxed as a metal's, since r²SCAN+U leaves it no gap.", "The remaining notes are on the crystal's structure and ground state.", "The crystal comes out as a metal with its U, which suits insulators: a U favours moments, and an order of charges or orbitals that would open a gap can be missed."]}, "run_times": {"this_property": ["HSE06 single point with band energies, 3 runs (12 atoms, 128 k-points, spin-polarised): from 60 s (bands at 7 k-points) to 82 s (bands at 6 k-points) on 16 vCPUs (AMD EPYC), summing to 3.6 min.", "PBEsol+U single point, 6 runs (12 atoms, 24 k-points, spin-polarised): 9 to 10 s each on 4 vCPUs (AMD EPYC), summing to 57 s.", "PBEsol+U search for the lowest filling of the orbitals (12 atoms, 24 k-points, spin-polarised, light settings): 15 s on 4 vCPUs (AMD EPYC).", "Together these used 62 vCPU-minutes."]}}